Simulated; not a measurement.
{"formula": "MgRu2O6", "space_group": "P-31m", "property": "electric field gradients and quadrupole couplings", "method": {"name": "r²SCAN", "program": "dft", "known_error": "In our tests on 74 crystals, none a known magnet or with a U, 83 quadrupole couplings lay typically 10% from the measured ones, but small ones can be far off, and in four salts with nearly degenerate d orbitals Fe's Mössbauer splittings were mostly 1.6 to 3 times too large."}, "notes": ["The gradients are for atoms at rest. Vzz is the tensor's principal value of largest size. A coupling is the size of eQVzz/h, for the isotope's tabulated quadrupole moment Q (Stone, IAEA, INDC(NDS)-0833, 2021).", "The gradients are those of the magnetic state, whose order, uneven filling of the orbitals or slight distortion can give a site a gradient or an asymmetry that the structure's symmetry forbids. Where it makes a site's atoms differ, the largest is given. An NQR line leaves out the hyperfine field of that order, which would split it.", "The remaining notes are on the crystal's structure and ground state.", "r²SCAN can choose the wrong magnetic order, or give one to a crystal that really has none."], "caution": "The crystal's structure or ground state is in some doubt; see the notes after the results.", "values": {"sites": {"Mg": {"Vzz_1e21_V_per_m2": 0.18, "asymmetry": 0.0, "Vzz_axis": "along c", "isotope": "25Mg", "quadrupole_coupling_size_MHz": 0.864, "highest_NQR_line_MHz": 0.259}, "Ru": {"Vzz_1e21_V_per_m2": 1.23, "asymmetry": 0.0, "isotope": "101Ru", "quadrupole_coupling_size_MHz": 13.7, "highest_NQR_line_MHz": 4.11}, "O": {"Vzz_1e21_V_per_m2": -5.11, "asymmetry": 0.41, "isotope": "17O", "quadrupole_coupling_size_MHz": 3.17, "highest_NQR_line_MHz": 0.921}}}, "structure": {"cell": {"a": 5.033, "c": 4.483}, "sites": [["Mg", "1a", 0, 0, 0], ["Ru", "2d", "1/3", "2/3", 0.5], ["O", "6k", 0.3513, 0, 0.2651]], "relaxed_in": "r²SCAN", "starting_structure": "a guess, made by putting other elements into another crystal's structure, and relaxing or resizing it with learned potentials"}, "ground_state": {"method": "r²SCAN", "program": "dft", "energy_above_hull_meV_per_atom": 50, "magnetic_order": "antiferromagnetic"}, "notes_on_the_results": {"notes": ["The remaining notes are on the crystal's structure and ground state.", "The crystal lies 50 meV per atom above another structure of this formula, one from OQMD in space group P4_2/mnm.", "Without a U, the gap in r²SCAN of a compound with moments on an open d shell can be several times too narrow.", "The ground state leaves out spin–orbit coupling, which is strong on Ru, and can change or remove the moments, and with them the order and any gap."]}, "run_times": {"this_property": ["r²SCAN single point with electric field gradients (18 atoms, 324 k-points, spin-polarised): 12 s on 16 vCPUs (AMD EPYC)."]}}